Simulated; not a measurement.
{"subject": "Diffusion of one Cu adatom on one layer of pseudomorphic Ru on Ir(111)", "series": ["Adatoms on one layer of pseudomorphic Ru on Ir(111), in which the adatom changes", "Cu adatoms on Ir(111), with a pseudomorphic cap beneath them, in which the cap changes"], "substrate": "The cell has Ir₄₈Ru₁₆ and one adatom, in 10.84 × 10.84 Å at 60°, and is 22.1 Å high. It was cut from the fcc crystal (a = 3.834 Å in r²SCAN+rVV10), with close-packed rows along x, and its lowest 32 atoms are held. The added element's arrangement is a chosen model, begun on the sites that continue the metal's own stacking, and wasn't compared with others, such as mixed, clustered or misfitted ones. The clean slab was relaxed in each semilocal method, also from one random shake, which found nothing lower by over 0.02 eV. No other reconstruction was tried, whatever the real face does.", "method": {"r²SCAN+rVV10": "Plane-wave PAW in the DFT code, with a cutoff of 570 eV (the middle of a smooth one), 3 × 3 k-points centred on Γ, Gaussian smearing of 0.15 eV extrapolated to zero, and a dipole correction. Sites and saddles were run without spin, unless a test of each found a lower magnetic state. Each site and saddle is converged to 0.03 eV/Å on DFT's own forces, and each saddle's DFT curvature along its path is negative or nearly zero, unless a doubt says otherwise. Forces had an SCF tolerance of 1e-6 eV an atom, which is looser than the default. Each energy had the default, and the program's search for lower electronic states.", "PBEsol": "Converged in the same way at its own lattice constant (-0.1%), with a cutoff of 420 eV. Its points began at r²SCAN+rVV10's, and it had no search of its own for other sites or paths.", "RPBE": "Converged in the same way at its own lattice constant (+1.4%), with a cutoff of 420 eV. Its points began at r²SCAN+rVV10's, and it had no search of its own for other sites or paths.", "search": "The learned potential PET-MAD-S v1.6.0 and then PET-OMAD-S v1.0.0, corrected to this case's 11 r²SCAN+rVV10 points, proposed the structures. From 6 unlike places it found 2 sites and traced 2 paths between sites, and 4 exchanges with one surface atom, of which DFT followed the lowest if it came within about 0.6 eV of the hops. Every energy here is DFT's, but which sites a saddle joins, and the stability of each point in other directions, rest on that corrected potential. An exchange that DFT didn't follow can still end far below the adatom's lowest site.", "left_out": "The energies have no zero-point or thermal part, and no spin–orbit coupling. The cell is neutral, and the surface has no defects but those named."}, "known_errors": ["No measurement on a strained, capped, alloyed or partly covered metal was compared. Against 87 measured barriers on flat faces, mostly of metals, r²SCAN+rVV10's median error is 26% (0.08 eV), more often too high than too low, which misses our mark of 20%. Between cases that share an adatom or a substrate and differ by over 0.1 eV, it has the right order in 169 of 186 pairs, with a mean error of 47% of the mean difference. The measurements have errors too, and those of different laboratories sometimes differ severalfold. On the 67 that all three have, the median errors are 25% in r²SCAN+rVV10, 26% in PBEsol and 19% in RPBE.", "Against 26 measured adsorption energies of metal atoms, nearly all on metals, r²SCAN+rVV10's median error is 26% (0.53 eV; always guessing the measured median gives 15%), and it binds too strongly in 21. That misses our mark of 10%.", "A harder search from other starts, begun on another potential, was made for 24 random cases of this sort. It changed none of 31 barriers by over 0.03 eV, and 2 more had a value in only one of the searches. Rearranged structures are only met by chance, and it met one over 0.1 eV below the usual search's lowest in 1 of those cases. In one its lowest site was 1.6 eV (20%) higher.", "In 15 random cases on flat metals, two more layers with a finer k-mesh and more vacuum changed barriers by a mean of 0.01 eV (2% of their mean size) and at most 0.03 eV, and adsorption energies by a mean of 0.04 eV (1% or less of their mean size) and at most 0.14 eV. In 1 case the larger cell gave no barrier. In one more the two cells' lowest sites were unlike structures, 2.8 eV apart.", "In 11 random cases on flat metals, a wider cell changed barriers by a mean of 0.01 eV (3% of their mean size) and at most 0.07 eV, and adsorption energies by a mean of 0.04 eV (1% of their mean size) and at most 0.11 eV. In one more the two cells' lowest sites were unlike structures, 1.1 eV apart."], "meanings": "An adsorption energy is from the clean slab and the free atom, and is negative where the atom binds. A barrier for hopping is the highest saddle on the lowest route that was found from the adatom's lowest site to a copy of it, less that site's energy. A structure counts as rearranged, and not as a site, if an atom of the slab has left its place, or if the adatom lies over 2 Å below where it would touch the slab from above (by covalent radii).", "doubts": ["Some of these results are doubtful; see the notes after them."], "energies_eV": {"barrier for hopping, in the easiest direction": {"r²SCAN+rVV10": 0.143, "PBEsol": 0.145, "RPBE": 0.11}, "adsorption energy": {"r²SCAN+rVV10": -3.769, "PBEsol": -3.729, "RPBE": -2.888}}, "agreement_between_methods": ["The barrier for hopping spans 0.035 eV among these 3 methods, or 26% of their mean size.", "The adsorption energy spans 0.881 eV among these 3 methods, or 25% of their mean size.", "They agree on the sign of each energy that more than one of them gives."], "rates_per_second": {"about": "At 25, 100, 250 and 400 °C, for crossing one copy of that saddle from the site that its barrier counts from, by transition-state theory with no tunnelling or recrossing. Every method takes r²SCAN+rVV10's prefactors, which treat the adatom alone, on a held slab, as a quantum harmonic oscillator. The prefactors haven't been checked against measurements, and an error of 0.1 eV in a barrier changes a rate 49-fold at 25 °C and 5.6-fold at 400 °C.", "hopping, in the easiest direction": {"prefactor": "2.2e12, 2.2e12, 2.2e12, 2.2e12 (from vibrations of 2.9, 2.9 and 5.7 THz at the site, and 3.6 and 5.8 THz across the saddle)", "note": "The barrier is under 3 kT from 250 °C in RPBE, and from 400 °C in r²SCAN+rVV10 and PBEsol. The motion is then no longer by separate hops, and the rate is only a scale.", "r²SCAN+rVV10": "8.6e9, 2.6e10, 9.4e10, 1.9e11", "PBEsol": "7.9e9, 2.5e10, 9.0e10, 1.8e11", "RPBE": "3.1e10, 7.3e10, 1.9e11, 3.4e11", "fastest_over_slowest": "3.9, 3, 2.2, 1.8"}}, "routes_in_r²SCAN+rVV10": {"barrier for hopping, in the easiest direction": "Routes of this height span the whole plane. On the corrected potential one of them has 2 moves, of 1.6 and 1.6 Å, and advances by (1.4, 2.4) Å."}, "sites_and_saddles_in_r²SCAN+rVV10": {"lowest site": {"place": "an hcp hollow (above an atom of the second layer)", "nearest_neighbours_A": "3 Ru at 2.47", "height_over_the_clean_slab's_outermost_atom_A": 1.85, "most_displaced_atom_of_the_slab": "Ru, by 0.10 Å", "adatom's_Bader_charge_e": 0.07, "adatom's_Hirshfeld_moment_muB": 0.0, "change_in_the_work_function_eV": -0.35, "atoms_around_the_adatom_A": "Cu 0.00 0.00 0.00; Ru 0.00 -1.67 -1.83; Ru -1.44 0.83 -1.83; Ru 1.44 0.83 -1.83; Ru -2.71 -1.56 -1.84; Ru 2.71 -1.56 -1.84; Ru 0.00 3.13 -1.84; Ir 0.00 0.00 -3.94"}, "saddle of the hop": {"energy_over_the_lowest_site_eV": 0.143, "place": "a bridge", "nearest_neighbours_A": "2 Ru at 2.41", "height_over_the_clean_slab's_outermost_atom_A": 1.93, "most_displaced_atom_of_the_slab": "Ru, by 0.10 Å", "adatom's_Bader_charge_e": 0.09, "adatom's_Hirshfeld_moment_muB": 0.0, "change_in_the_work_function_eV": -0.4, "adatom's_rough_share_of_the_motion_along_the_path": 0.98, "atoms_around_the_adatom_A": "Cu 0.00 0.00 0.00; Ru 0.71 1.27 -1.93; Ru -0.74 -1.25 -1.93; Ru 2.00 -1.15 -1.90; Ru -2.05 1.19 -1.90; Ru 3.37 1.19 -1.92; Ru 0.65 -3.51 -1.92; Ru -0.70 3.54 -1.93; Ru -3.42 -1.16 -1.93; Ir -0.70 0.41 -4.03"}, "other site 1": {"energy_over_the_lowest_site_eV": 0.041, "place": "an fcc hollow (above no atom of the second layer)", "nearest_neighbours_A": "1 Ru at 2.49, 2 Ru at 2.50", "height_over_the_clean_slab's_outermost_atom_A": 1.91, "most_displaced_atom_of_the_slab": "Ru, by 0.07 Å", "adatom's_Bader_charge_e": 0.08, "adatom's_Hirshfeld_moment_muB": 0.0, "change_in_the_work_function_eV": -0.39, "atoms_around_the_adatom_A": "Cu 0.00 0.00 0.00; Ru 1.41 -0.82 -1.89; Ru 0.00 1.63 -1.89; Ru -1.41 -0.82 -1.89; Ru 2.71 1.56 -1.89; Ru 0.00 -3.13 -1.89; Ru -2.71 1.56 -1.90"}}, "clean_surface": {"work_function_eV": {"r²SCAN+rVV10": 5.29, "PBEsol": 5.3, "RPBE": 4.98}, "top_layer's_d_band_centre_from_the_Fermi_level_eV": {"r²SCAN+rVV10": {"Ru": -1.53}}}, "free_atom": {"moment_muB": {"r²SCAN+rVV10": 1.0, "PBEsol": 1.0, "RPBE": 1.0}}, "notes_on_the_results": {"doubts": ["For the lowest site, saddle of the hop and other site 1, the program warned in r²SCAN+rVV10 that it couldn't rule out a lower magnetic state."]}, "run_times": ["r²SCAN+rVV10 relaxation of a bulk metal in the DFT code (1 atoms): 12 s on 8 vCPUs (AMD EPYC).", "r²SCAN+rVV10 relaxation of a clean slab (64 atoms): 967 s on 16 vCPUs (AMD EPYC).", "search for sites and paths on the learned potential PET-MAD-S v1.6.0 (65 atoms): 219 s on 8 vCPUs (Intel Xeon).", "r²SCAN+rVV10 single points that steer the search in the DFT code (65 atoms): 397 s on 16 vCPUs (Intel Xeon).", "search for sites and paths on the learned potential PET-OMAD-S v1.0.0, corrected to the DFT points so far, 2 runs (65 atoms): 121 to 183 s each on 8 vCPUs (AMD EPYC).", "r²SCAN+rVV10 points that settle a minimum, and its search for lower states, in the DFT code, 2 runs (65 atoms): 1,630 to 2,613 s each on 16 vCPUs (AMD EPYC, Intel Xeon).", "r²SCAN+rVV10 points that settle a saddle, and its search for lower states, in the DFT code (65 atoms): 3,817 s on 16 vCPUs (AMD EPYC 9755).", "r²SCAN+rVV10 single point of a clean slab, with the search for lower states, in the DFT code (64 atoms): 1,285 s on 16 vCPUs (AMD EPYC).", "r²SCAN+rVV10 states of a free atom in the DFT code (1 atoms): 40 s on 8 vCPUs (AMD EPYC).", "r²SCAN+rVV10 single points for the adatom's vibrations in the DFT code, 2 runs (65 atoms): 289 to 770 s each on 16 vCPUs (AMD EPYC, Intel Xeon Platinum 8488C).", "PBEsol relaxation of a bulk metal in the DFT code (1 atoms): 8 s on 8 vCPUs (AMD EPYC).", "PBEsol relaxation of a clean slab, 2 runs (64 atoms): 16 to 181 s each on 16 vCPUs (AMD EPYC).", "PBEsol single point of a clean slab, with the search for lower states, in the DFT code (64 atoms): 366 s on 16 vCPUs (AMD EPYC).", "PBEsol states of a free atom in the DFT code (1 atoms): 11 s on 8 vCPUs (AMD EPYC).", "PBEsol points that settle a minimum, and its search for lower states, in the DFT code, 2 runs (65 atoms): 285 to 415 s each on 16 vCPUs (AMD EPYC, AMD EPYC 9755).", "PBEsol points that settle a saddle, and its search for lower states, in the DFT code (65 atoms): 396 s on 16 vCPUs (Intel Xeon).", "RPBE relaxation of a bulk metal in the DFT code (1 atoms): 9 s on 8 vCPUs (AMD EPYC).", "RPBE relaxation of a clean slab, 2 runs (64 atoms): 21 to 223 s each on 16 vCPUs (AMD EPYC).", "RPBE single point of a clean slab, with the search for lower states, in the DFT code (64 atoms): 297 s on 16 vCPUs (AMD EPYC).", "RPBE states of a free atom in the DFT code (1 atoms): 11 s on 8 vCPUs (AMD EPYC).", "RPBE points that settle a minimum, and its search for lower states, in the DFT code, 2 runs (65 atoms): 281 to 566 s each on 16 vCPUs (Intel Xeon).", "RPBE points that settle a saddle, and its search for lower states, in the DFT code (65 atoms): 348 s on 16 vCPUs (AMD EPYC)."]}